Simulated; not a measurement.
{"formula": "Ag2In2GeSe6", "space_group": "Cc", "property": "Seebeck coefficient against doping and temperature", "of": {"carriers": "electrons"}, "method": {"name": "Boltzmann equation at a constant relaxation time, on r²SCAN's bands with spin–orbit coupling and without rVV10", "program": "The DFT code and BoltzTraP2 26.3.1", "known_error": "In our tests on 18 doped crystals with gaps under 1 eV in r²SCAN, it missed 76 measured coefficients by 24 μV/K in the median, and nine in ten by under 100. Our checks add no k-points between the lines that a note describes, so a value can occasionally be off by several times what they show, above all where many bands cross near an edge, as in a supercell."}, "notes": ["Each mass is that of one parabolic band with as many electrons and the same conductivity or Seebeck coefficient. Those are of the electrons alone, and count the undoped crystal's own among them.", "The values without an axis are for grains of all orientations side by side. In so low a symmetry the axes are the conductivity's principal ones, which are found anew at each doping and temperature.", "While one sign of carrier conducts, the coefficient depends on how the relaxation time changes with energy, and not on its length. The second set of values has scattering in proportion to the density of states, which in doped crystals missed measurements by more, nearly always falling short, and sometimes had the wrong sign.", "Doping only moves the Fermi level in the static crystal's bands, which is crude at 10²¹ per cm³. Phonon drag and polarons are left out, and whether the crystal can be so doped or so heated isn't calculated.", "The remaining notes are on the crystal's structure and ground state.", "r²SCAN+rVV10 puts Cu's and Ag's filled d levels too high, so such a compound's gap is typically 0.6 to 1.1 eV too narrow, and can close."], "caution": "Some of these results are doubtful; see the notes after them.", "values": {"net_doping_per_cm3": [1e+18, 1e+19, 1e+20, 1e+21], "seebeck_coefficient_microvolt_per_K": {"300 K": [-277, -112, -34, null], "600 K": [-374, -190, -69, null], "900 K": [-408, -246, -102, null]}, "seebeck_coefficient_with_scattering_by_density_of_states_microvolt_per_K": {"300 K": [-224, -67, -9, null], "600 K": [-311, -129, -22, null], "900 K": [-353, -176, -39, null]}, "seebeck_coefficient_by_axis_microvolt_per_K": {"best conducting": {"300 K": [-278, -112, -34, null], "600 K": [-374, -190, -68, null], "900 K": [-412, -246, -101, null]}, "second": {"300 K": [-278, -112, -35, null], "600 K": [-374, -190, -70, null], "900 K": [-409, -247, -103, null]}, "third": {"300 K": [-277, -112, -34, null], "600 K": [-373, -189, -68, null], "900 K": [-402, -246, -103, null]}}, "conductivity_over_relaxation_time_1e18_per_ohm_m_s": {"300 K": [0.14, 1.3, 8.7, null], "600 K": [0.12, 1.2, 8.5, null], "900 K": [0.13, 1.0, 8.1, null]}, "conductivity_over_relaxation_time_by_axis_1e18_per_ohm_m_s": {"best conducting": {"300 K": [0.16, 1.4, 9.9, null], "600 K": [0.14, 1.3, 9.7, null], "900 K": [0.14, 1.2, 9.2, null]}, "second": {"300 K": [0.14, 1.2, 8.5, null], "600 K": [0.12, 1.1, 8.3, null], "900 K": [0.12, 1.0, 8.0, null]}, "third": {"300 K": [0.13, 1.1, 7.7, null], "600 K": [0.11, 1.0, 7.5, null], "900 K": [0.11, 0.93, 7.2, null]}}, "undoped_seebeck_coefficient_microvolt_per_K": {"600 K": -555, "900 K": -395}, "undoped_seebeck_coefficient_with_scattering_by_density_of_states_microvolt_per_K": {"600 K": -668, "900 K": -436}, "undoped_seebeck_coefficient_by_axis_microvolt_per_K": {"best conducting": {"600 K": -572, "900 K": -422}, "second": {"600 K": -587, "900 K": -400}, "third": {"600 K": -501, "900 K": -357}}, "undoped_conductivity_over_relaxation_time_1e18_per_ohm_m_s": {"600 K": 0.0019, "900 K": 0.05}, "undoped_conductivity_over_relaxation_time_by_axis_1e18_per_ohm_m_s": {"best conducting": {"600 K": 0.0021, "900 K": 0.055}, "second": {"600 K": 0.0018, "900 K": 0.048}, "third": {"600 K": 0.0018, "900 K": 0.046}}, "undoped_carriers_of_each_sign_per_cm3": {"600 K": 1.4e+16, "900 K": 4.2e+17}, "fermi_level_above_the_conduction_band_bottom_eV": {"300 K": [-0.01, 0.08, 0.32, null], "600 K": [-0.09, 0.05, 0.3, null], "900 K": [-0.19, 0.0, 0.28, null]}, "conductivity_mass_in_electron_masses": {"300 K": [0.2, 0.22, 0.32, null], "600 K": [0.23, 0.24, 0.33, null], "900 K": [0.26, 0.27, 0.35, null]}, "seebeck_mass_in_electron_masses": {"300 K": [0.18, 0.19, 0.25, null], "600 K": [0.2, 0.2, 0.25, null], "900 K": [0.21, 0.22, 0.27, null]}, "highest_power_factor_over_relaxation_time_1e10_W_per_m_K2_s": {"300 K": 1.6, "600 K": 4.5, "900 K": 8.7}, "doping_at_that_power_factor_per_cm3": {"300 K": 7e+18, "600 K": 3e+19, "900 K": 3e+20}, "seebeck_coefficient_at_that_power_factor_microvolt_per_K": {"300 K": -137, "600 K": -130, "900 K": -70}, "with_a_coefficient_of_at_least_100_microvolt_per_K": {"highest_power_factor_over_relaxation_time_1e10_W_per_m_K2_s": {"900 K": 8.6}, "doping_at_that_power_factor_per_cm3": {"900 K": 7e+19}, "seebeck_coefficient_at_that_power_factor_microvolt_per_K": {"900 K": -118}}, "gap_of_these_bands_eV": 0.8}, "structure": {"cell": {"a": 12.758, "b": 7.512, "c": 12.707, "beta": 109.69}, "sites": [["Ag", "4a", 0, 0.0906, 0], ["Ag", "4a", 0.2044, 0.2883, 0.6659], ["In", "4a", 0.0231, 0.4051, 0.3102], ["In", "4a", 0.3406, 0.0632, 0.0084], ["Ge", "4a", 0.2747, 0.2364, 0.2502], ["Se", "4a", 0.0135, 0.2612, 0.4942], ["Se", "4a", 0.1953, 0.0082, 0.8072], ["Se", "4a", 0.1967, 0.2666, 0.0567], ["Se", "4a", 0.2305, 0.4863, 0.3374], ["Se", "4a", 0.3941, 0.2347, 0.6217], ["Se", "4a", 0.4674, 0.2455, 0.2949]], "relaxed_in": "r²SCAN+rVV10", "starting_structure": "a measured one from the Crystallography Open Database"}, "ground_state": {"method": "r²SCAN+rVV10", "program": "dft", "energy_above_hull_meV_per_atom": 7, "magnetic_order": "none"}, "notes_on_the_results": {"notes": ["The undoped crystal's own electrons and holes change the coefficient by 10 μV/K or more up to 10¹⁸ per cm³ at 900 K, and the second set's often at heavier doping and lower temperature too. Those values hang on the gap, and on giving electrons and holes the same relaxation time. r²SCAN usually makes a gap too narrow. HSE06 gives these bands a gap of 1.34 eV.", "The bands have a gap of 0.80 eV, against a gap of 0.81 eV without spin–orbit coupling.", "Within 0.3 eV of their bottom, the conduction bands have minima at Γ (one valley).", "The sums count the calculated bands' states within 1.2 eV of the band edges, with BoltzTraP2's limit on the Fermi function's argument (fd._FD_XMAX) set to 60. For the second set, our script finds the mean squared velocity at each energy in bins of 0.005 meV, on up to eight randomly shifted k-meshes.", "BoltzTraP2 interpolated the bands from 268 k-points that symmetry leaves distinct, and misses further points near the edges by about 3 meV. The crystal's lattice planes lie up to 12.0 Å apart, so each k-point near a band edge was put on a line of 12 across the zone, at right angles to those planes. As a check, the sums were repeated with lines of half as many, and with a Fourier series that is smoother from one line to the next, each time with other random shifts. That changes the given tables of Seebeck coefficients and conductivities by 3% or less, with a coefficient's size taken as at least 86 μV/K and at most 500.", "The undoped values hang on the gap, and the coefficient above all on the assumption that electrons and holes have the same relaxation time. At 600 K they hold only for a perfect crystal, since a real one's defects can outnumber so few carriers. At 300 K so few carriers cross the gap that they aren't given.", "A null Seebeck coefficient at one doping is where the Fermi level would lie over 0.5 eV beyond the gap, which wasn't calculated.", "The highest power factor is sought among the dopings of 10¹⁷ to 10²¹ per cm³ that give the coefficient the carriers' own sign, and leave the Fermi level within 0.5 eV of the gap. At 900 K it is still rising at one of those limits. At 900 K its coefficient is under 100 μV/K in size, so the carriers' own conduction of heat would leave a poor thermoelectric."]}, "run_times": {"this_property": ["r²SCAN single point (22 atoms, 18 k-points): 42 s on 4 vCPUs (AMD EPYC).", "r²SCAN single point (22 atoms, 75 k-points): 28 s on 16 vCPUs (AMD EPYC).", "r²SCAN single point with band energies, 2 runs (22 atoms, 48 k-points): 23 s (bands at 5 k-points) and 80 s (bands at 87 k-points) on 16 vCPUs (AMD EPYC).", "r²SCAN+SOC single point with band energies, 3 runs (22 atoms, 32 k-points): from 68 s (bands at 26 k-points) to 5.0 min (bands at 24 k-points) on 16 vCPUs, summing to 7.8 min.", "r²SCAN+SOC single point with band energies, 2 runs (22 atoms, 32 k-points): 5.4 min (bands at 98 k-points) and 8.7 min (bands at 97 k-points) on 16 vCPUs (Intel Xeon).", "BoltzTraP2, band interpolation and Boltzmann transport, 3 runs (22 atoms, 28 bands): from 10 s to 18 s (both of those: 268 irreducible k-points) on 4 vCPUs (AMD EPYC), summing to 46 s.", "BoltzTraP2, band interpolation and search for valleys (22 atoms, 28 bands, 79 irreducible k-points): 4 s on 4 vCPUs (AMD EPYC).", "Together these used 6.5 vCPU-hours."]}}